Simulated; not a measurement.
{"formula": "ScMnSn", "space_group": "P-62m", "property": "altermagnetism and spin splitting", "method": {"name": "r²SCAN", "program": "dft", "known_error": "Its classing of a given order agreed with a second analysis for all 137 antiferromagnets in our tests, so it is as sure as the calculated order and structure."}, "notes": ["These values belong to the calculated collinear order, which may well not be the real one, and another order would have others.", "The values leave out spin–orbit coupling.", "The remaining notes are on the crystal's structure and ground state.", "r²SCAN can give a metal moments that are too large, or that the real one lacks, and can choose the wrong order.", "r²SCAN's large moments on Mn made several metals' volumes over 5% too large in our tests."], "caution": "The crystal's structure or ground state is in some doubt; see the notes after the results.", "structure": {"cell": {"a": 7.042, "c": 4.302}, "sites": [["Sc", "3f", 0.429, 0, 0], ["Mn", "3g", 0.763, 0, 0.5], ["Sn", "1a", 0, 0, 0], ["Sn", "2d", "1/3", "2/3", 0.5]], "relaxed_in": "r²SCAN", "starting_structure": "a calculated one from the Open Quantum Materials Database"}, "values": {"is_altermagnet": false, "largest_spin_moment_within_a_sphere_μB": 3.83}, "ground_state": {"method": "r²SCAN", "program": "dft", "energy_above_hull_meV_per_atom": 8, "magnetic_order": "antiferromagnetic"}, "notes_on_the_results": {"notes": ["In the calculated order, spins are opposed in 2/3 of the Mn–Mn pairs at 2.89 Å. The real crystal's pattern can be another.", "It isn't an altermagnet, since a translation takes one spin's atoms to the other's, which makes the two spins' bands the same at every k-point. None of the orders that were searched is one.", "The remaining notes are on the crystal's structure and ground state.", "The crystal lies 8 meV per atom above another structure of this formula, one built by analogy with a form of ScNiSn, in space group Pnma.", "A non-collinear magnetic order, of which none was calculated, is likely to be lower.", "In its magnetic order, a distortion strains the crystal by up to 0.4% and shifts atoms by up to 0.05 Å, which is averaged out in the structure that is given."]}}